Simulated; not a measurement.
{"formula": "FeRuRh6", "space_group": "P4/mmm", "property": "orbital make-up of the electronic states", "method": {"name": "r²SCAN, with Löwdin's projections of the states", "program": "our DFT code", "known_error": "In our tests on 61 crystals, our DFT code and VASP agreed within 0.05 eV on a centre and 1 point on a share nine times in ten, but another choice of orbitals often changes a share by 10 to 60% of itself, and typically moves a centre by 0.1 eV, or by 0.3 for an early metal's d and 0.7 for a metal's p."}, "notes": ["Our DFT code projects the states on free atoms' orbitals, made orthogonal by Löwdin's method, and our own script averages over energy, so counts and shares are approximate.", "A shell's centre is the mean energy of the middle 80% of its filled states, over all its element's atoms, and its marks are the means around their 10% and 90% points. Its count includes its share of the bonds, so a formally empty shell has one too.", "Energies are from the Fermi level, and states are counted down to −12 eV. A shell may have gaps between its marks, so its centre is a mean and needn't be a level. Weight in a distant band can pull a mark far out, and the centre too.", "Densities of states are of both spins, and are converged to about 5%, except beside narrow peaks and in dips. Those at the Fermi level are averaged over about 0.1 eV, so beside a steep edge they take in its tail.", "The rest of the states lies in shells that aren't named, such as most elements' outer s, or in no orbital, as between the atoms. Most metals' empty p shells aren't projected on, so their neighbours' counts and shares take in part of that weight.", "The remaining notes are on the crystal's structure and ground state.", "r²SCAN puts the magnetic metals Cr, Fe and Co too low in energy beside many of their compounds, so one that has been made can seem unstable, most of all where that element is among its competing phases.", "A non-collinear magnetic order, of which none was calculated, may be lower.", "r²SCAN can give a metal moments that are too large, or that the real one lacks, and can choose the wrong order."], "structure": {"cell": {"a": 5.353, "c": 3.786}, "sites": [["Fe", "1a", 0, 0, 0], ["Ru", "1c", 0.5, 0.5, 0], ["Rh", "2f", 0, 0.5, 0], ["Rh", "4k", 0.251, 0.251, 0.5]], "relaxed_in": "r²SCAN", "starting_structure": "a calculated one from the Alexandria database"}, "values": {"filled_shells": {"Fe 3d": {"electrons_per_atom": 6.4, "centre_eV": -3.67, "lower_mark_eV": -5.5, "upper_mark_eV": -1.0}, "Ru 4d": {"electrons_per_atom": 7.1, "centre_eV": -3.17, "lower_mark_eV": -5.6, "upper_mark_eV": -0.6}, "Rh 4d": {"electrons_per_atom": 8.2, "centre_eV": -3.11, "lower_mark_eV": -5.5, "upper_mark_eV": -0.8}}, "states_at_the_fermi_level_per_eV_per_atom": 0.98, "mean_states_per_eV_per_atom_in_ranges_from_the_fermi_level": {"−1.5 to 0 eV": 1.21, "−0.3 to 0 eV": 0.95, "0 to 0.3 eV": 0.9, "0 to 1.5 eV": 1.18}, "shares_at_the_fermi_level_percent": {"Rh 4d": 63, "Ru 4d": 21, "Fe 3d": 8, "the rest": 7}, "states_at_the_fermi_level_per_eV_per_atom_of_its_element": {"Fe 3d": 0.64, "Ru 4d": 1.66, "Rh 4d": 0.82}}, "ground_state": {"method": "r²SCAN", "program": "our DFT code", "energy_above_hull_meV_per_atom": 20, "magnetic_order": "antiferromagnetic"}, "notes_on_the_results": {"notes": ["Within 1.5 eV of the Fermi level the density of states, per eV and atom and averaged over about 0.1 eV, is highest (1.62) at +0.60 eV. Within 1.5 eV of the Fermi level it is lowest (0.54) at the upper end of that range."]}, "run_times": {"this_property": ["Our DFT code, r²SCAN single point with density of states (16 atoms, 7×7×7 k-mesh, 12×12×12 k-mesh for the density of states, spin-polarised): 42 s on 16 vCPUs (AMD EPYC)."]}}